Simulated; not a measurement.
{"step": "SiH3Cl* → SiH3* + Cl*", "covered_by": "Cl*, 10 in the cell, or 8.0 a nm²", "face": "tetragonal WSi₂(112)", "about": "Part of a network of reactions for the thermal atomic layer deposition of WSi2 on itself. The slab was cut from the crystal at rev-vdW-DF2's lattice (a = 3.226, c = 7.858 Å), and is 8.4 Å thick, with its lowest 57% of atoms held and Si outermost. In rev-vdW-DF2 it had the lowest surface energy of 19 endings of 9 low-index faces that aren't polar, each in its smallest cell, at chemical potentials midway between those of the film's equilibria with its two neighbouring solids. In rev-vdW-DF2's tests of this slab with Cl, CO and an adatom, a finer k-mesh than the energies' moved an energy of adsorption by up to 0.005 eV (0.3%), a wider cell (where the site was the same) by 0.04 eV (2.4%), and more held layers by 0.09 eV (5.5%), where the percentages are of those energies' mean size. Its outer atoms shift off their symmetric places, in patterns that lie within 0.02 eV a cell of one another. The film is taken to be this form of the crystal, though it may grow in another, or be amorphous.", "method": "Plane-wave PAW DFT in our DFT code. rev-vdW-DF2 made the structures and vibrations, from starts that learned potentials proposed, and r²SCAN+rVV10, optB88-vdW and RPBE are single points on those structures. optB88-vdW is close kin to rev-vdW-DF2, so their agreement shows little. RPBE has no dispersion, so it binds large fragments too weakly, to the slab and to each other. A star marks what is adsorbed. Energies are electronic, with no zero-point energy unless they say so. PET-MAD ran with D3 dispersion. The slab is W24Si60, with its lowest 48 atoms held, in a cell of 1.24 nm² by 27.5 Å, with a dipole correction. Its k-mesh is 2×2 shifted for structures and 3×3 for energies, which are extrapolated from a Gaussian smearing of 0.2 eV. Each energy had a search for lower electronic states. rev-vdW-DF2's also tested for a magnet, and the other methods have spin only where it found one. In a bond or a structure the slab's atoms are marked (s) and the layer's (l), and z is from the slab's highest atom under the layer alone. Atoms count as bonded within 1.22 times the sum of their covalent radii plus 0.1 Å, and hollows of different stacking aren't told apart. Wavenumbers are with the slab held still, so by the reduced mass the stretch of a bond to one of its atoms is too low, by up to about half where that atom is much the lighter. The layer is held still too, so the stretch of a heavy atom's bond to one of its light atoms can be several times too low. The layer's copies are spectators, and whatever the equation names is added to them. Every structure has that same count, which stay whole on the slab but are arranged anew, and its energy is taken against the layer alone, as its own search arranged it, which needn't be the lowest way. What is added can squeeze the spectators into the rest of a small cell, which can cost more than on a wide face at this coverage. Only a metal atom that is added, bare or in a complex, may bond to spectators, and not if one of its ligands is their like. Any other bond to one counts as another species, and so as another step. Whether such a layer would form, or last at a process's temperature, isn't tested here. Each reactant and product is at its lowest found, in a cell of its own with the whole layer. But SiH3Cl* was sought by landing the free molecule, so a lower form may lie behind a barrier. A path may pass through such a form, and the values still count from the given one.", "the_layer_alone_in_rev-vdW-DF2": {"copies_by_their_bonds": {"Cl to 1 Si": 9, "Cl to 1 Si and 1 W": 1}, "it_rebuilds_the_face": "It moves atoms of the slab by up to about 1.8 Å."}, "search": "The learned potential PET-MAD began 18 scans and 40 guesses with the bonds half made, tried tops in 112 further arrangements of the spectators, and refined the lowest. DFT tried 1 of its lowest paths, and a lower one may exist. Moves between sites, of the spectators too, are taken to be faster than the step.", "known_errors": ["Against 15 barriers of small molecules on Ru, Rh, Ir and NiAl, derived from measurements (three are those of functionals that match molecular beams, one of them RPBE), the mean absolute error was 0.41 eV (46% of the mean size) in rev-vdW-DF2, 0.50 (55%) in r²SCAN+rVV10, 0.35 (39%) in optB88-vdW and 0.16 (18%) in RPBE. On average rev-vdW-DF2 put the 7 from the gas 0.56 eV (77%) too low, the 5 splittings on the surface 0.29 eV (31%) too low and the 3 recombinations 0.28 eV (22%) too high. In rev-vdW-DF2, 29 differences between them of over 0.2 eV (0.87 on average) were 58% off, and 86% had the right sign. So rev-vdW-DF2 missed our pass mark (0.2 eV and 25%, with differences under 50% off and 85% right in sign). RPBE met it. Trends between faces are barely tested. No measured case had a halogen, a precursor or a large ligand, or was on Mo or a silicide.", "That check is of clean faces. Among spectators only two values were checked, water's binding among O on Ru and CO's barrier to burning among O on Rh (with 0.44 of a layer, against the measured 0.5), and the mean absolute error was 0.18 eV (20% of the mean size) in rev-vdW-DF2, 0.33 (37%) in r²SCAN+rVV10, 0.18 (21%) in optB88-vdW and 0.27 (30%) in RPBE. These are too few for a pass.", "A lower arrangement may exist. A fragment that is no step's reactant has seldom had such a start.", "Of 161 random states and tops on covered faces, a search twice as long from another seed found one lower by over 0.1 eV for 29 (18%), by 1.12 eV at most, and only a higher one for 25. It found one for 1 of the 2 that had none.", "In 14 random cases with no spin in the narrower cells, VASP's r²SCAN+rVV10 gave the saddles' heights over their two ends within 0.008 eV of this program's on average (1.0% of their mean size), and 0.04 eV at worst."], "outcome": "The top is a saddle that was converged on DFT's forces, with a negative curvature along its mode. DFT relaxations from its two sides gave the structures before and after it. Those could stop at 0.05 eV/Å, so either may be a shelf and no true minimum.", "top_above_the_reactants_eV": {"covered": {"rev-vdW-DF2": 2.08, "r²SCAN+rVV10": 2.27, "optB88-vdW": 2.21, "RPBE": 2.94, "range": "0.86 eV, 36% of their mean size (0.19 eV without RPBE)"}, "clean": {"rev-vdW-DF2": 0.27, "r²SCAN+rVV10": 0.32, "optB88-vdW": 0.34, "RPBE": 0.45}}, "top_above_the_free_molecule_eV": {"covered": {"r²SCAN+rVV10": 1.83, "optB88-vdW": 1.86, "RPBE": 3.51, "signs": "agree"}, "clean": {"rev-vdW-DF2": -0.07, "r²SCAN+rVV10": -0.03, "optB88-vdW": -0.06, "RPBE": 0.6}}, "top_above_the_products_eV": {"covered": {"rev-vdW-DF2": 1.73, "r²SCAN+rVV10": 1.93, "optB88-vdW": 1.7, "RPBE": 1.92, "range": "0.23 eV, 13% of their mean size (0.23 eV without RPBE)"}, "clean": {"rev-vdW-DF2": 1.54, "r²SCAN+rVV10": 1.74, "optB88-vdW": 1.6, "RPBE": 1.76}}, "reaction_energy_eV": {"covered": {"r²SCAN+rVV10": 0.34, "optB88-vdW": 0.51, "RPBE": 1.02, "signs": "agree"}, "clean": {"rev-vdW-DF2": -1.28, "r²SCAN+rVV10": -1.43, "optB88-vdW": -1.26, "RPBE": -1.3}}, "rise_of_the_top_from_the_clean_face_eV": {"r²SCAN+rVV10": 1.86, "optB88-vdW": 1.92, "RPBE": 2.91, "signs": "agree"}, "rates": {"about": "By transition-state theory, at kT/h over the highest in free energy of the top and the two sides, with no tunnelling, diffusion or count of equivalent paths. Where two fragments meet, a constant is per site, and is to be multiplied by both coverages. The adsorbate's atoms vibrate harmonically on a rigid slab, with imaginary modes and those under 50 cm⁻¹ raised to that, which understates the entropy of what is loosely bound. They leave out the layer's own vibrations and the entropy of its arrangements.", "°C": [200, 300, 400], "forward": {"rev-vdW-DF2_zero_point_change_to_the_top_eV": -0.01, "rev-vdW-DF2_prefactor_over_the_top_at_300_°C_per_s": "1.5e+11", "log10_rate_constant_per_s": {"rev-vdW-DF2": [-10.9, -7.0, -4.3], "r²SCAN+rVV10": [-12.9, -8.7, -5.7], "optB88-vdW": [-12.2, -8.1, -5.2], "RPBE": [-20.0, -14.6, -10.7], "range": [9.1, 7.6, 6.4], "range_without_RPBE": [2.0, 1.7, 1.4]}}, "backward": {"rev-vdW-DF2_zero_point_change_to_the_top_eV": -0.01, "rev-vdW-DF2_prefactor_over_the_top_at_300_°C_per_s": "1.4e+13", "log10_rate_constant_per_s": {"rev-vdW-DF2": [-5.2, -2.0, 0.3], "r²SCAN+rVV10": [-7.4, -3.8, -1.2], "optB88-vdW": [-4.9, -1.7, 0.5], "RPBE": [-7.3, -3.7, -1.1], "range": [2.5, 2.1, 1.7], "range_without_RPBE": [2.5, 2.1, 1.7]}}, "from_the_gas": {"about": "Of an ideal gas that is trapped at every collision, and then either leaves or takes this step, on 15 sites a nm². It assumes a free way to where the path begins, which may be a ready hole in the layer, so the real chance may be orders of magnitude lower.", "collisions_per_site_and_s_at_10_Pa": [9900.0, 9000.0, 8300.0], "log10_chance_per_collision_if_the_way_in_is_free": {"rev-vdW-DF2": [-23.6, -20.2, -17.7], "r²SCAN+rVV10": [-24.2, -20.6, -18.1], "optB88-vdW": [-24.5, -20.9, -18.3], "RPBE": [-42.1, -35.4, -30.6], "range": [18.5, 15.2, 12.9], "range_without_RPBE": [0.9, 0.7, 0.6]}}}, "in_rev-vdW-DF2": {"apart": {"SiH3Cl*": "it lies clear of the slab", "Cl*": "Cl to 1 Si", "SiH3*": "Si to 2 Si and 1 W; H to 1 Si"}, "along_the_path": {"before": {"eV_against_the_top_on_the_structures_mesh": -2.05, "parting_Si1–Cl5_Å": 2.07, "bonded": "it lies clear of the slab"}, "top": {"eV_against_the_top_on_the_structures_mesh": 0.0, "parting_Si1–Cl5_Å": 2.63, "bonded": "Si to 1 Si; Cl to 1 Si"}, "after": {"eV_against_the_top_on_the_structures_mesh": -0.49, "parting_Si1–Cl5_Å": 3.63, "bonded": "Si to 1 Si; Cl to 1 Si"}}, "at_the_top": {"bonds_to_the_slab_Å": {"Si1–Si(s)": [2.82], "Cl5–Si(s)": [2.29]}, "own_bonds_Å": {"Si1–H2": 1.49, "Si1–H3": 1.48, "Si1–H4": 1.49, "Si1–Cl5": 2.63}, "bader_charge_e": -0.25, "bader_charges_e": {"Si1": 2.27, "H2": -0.62, "H3": -0.63, "H4": -0.62, "Cl5": -0.65}, "work_function_eV": {"the_layer_alone": 5.82, "with_it": 5.42}, "wavenumbers_cm-1": "178i 115 138 146 163 199 369 514 561 838 888 937 2141 2178 2235", "to_the_nearest_spectators_Å": ["H4–Cl(l) 2.64", "Si1–Cl(l) 2.94", "H3–Cl(l) 3.07"], "structure_Å": "Si1 0.00 0.00 1.23; H2 0.06 0.66 2.56; H3 0.93 -1.15 1.18; H4 -1.40 -0.46 1.01; Cl5 1.60 2.05 0.85; Si(s) -0.58 -0.32 -1.51; Si(s) 2.31 2.69 -1.22; Cl(l) -3.81 -0.42 -0.06; Cl(l) -1.84 2.28 1.06; Cl(l) 1.76 -4.10 1.07"}}, "notes": ["In RPBE the reactant lies above the free molecule at this structure, so barriers and rates from that state mean little there."], "doubts": ["Some of these results are doubtful; see the notes after them."], "notes_on_the_results": {"doubts": ["SiH3Cl*, with the layer, moves an atom of the slab by about 1.75 Å, so it doesn't simply lie on the face as that was cut.", "Cl*, with the layer, moves an atom of the slab by about 1.74 Å, so it doesn't simply lie on the face as that was cut.", "SiH3*, with the layer, moves an atom of the slab by about 1.9 Å, so it doesn't simply lie on the face as that was cut.", "In rev-vdW-DF2 2 of 3 starts of SiH3* on the clean face didn't stay as they were. The lowest of those became SiH2* + H*, 0.44 eV below the given state, which may be short-lived.", "The top, with the layer, moves an atom of the slab by about 1.77 Å, so it doesn't simply lie on the face as that was cut."]}, "run_times": ["a search for a fragment's layers with the learned potential PET-MAD (102 atoms): 2,910 s on 16 vCPUs (AMD EPYC).", "anneals by molecular dynamics, and relaxations with a learned potential, and not DFT (94 atoms): 142 s on one shared H100.", "relaxations with a learned potential, and not DFT (94 atoms): 2 s on one shared H100.", "rev-vdW-DF2 relaxation of a slab in our DFT code, 5 runs (94 atoms): 66 to 220 s each on 16 vCPUs (AMD EPYC).", "rev-vdW-DF2 single point on a slab in our DFT code, with a search for lower electronic states, 4 runs (94 to 99 atoms): 36 to 281 s each on 16 vCPUs (AMD EPYC, Intel Xeon).", "a search for a fragment's poses with the learned potential PET-MAD (89 atoms): 133 s on 16 vCPUs (AMD EPYC).", "a search for a step's saddles with the learned potential PET-MAD, 2 runs (89 to 99 atoms): 1,237 to 2,373 s each on 16 vCPUs (AMD EPYC).", "a search for a fragment's poses among spectators with the learned potential PET-MAD (99 atoms): 654 s on 16 vCPUs (AMD EPYC).", "rev-vdW-DF2 search for a saddle and its ends in our DFT code, with the learned potential PET-MAD choosing the steps (99 atoms): 592 s on 16 vCPUs (AMD EPYC).", "r²SCAN+rVV10 single point on a slab in our DFT code, with a search for lower electronic states, 2 runs (94 to 99 atoms): 123 to 254 s each on 16 vCPUs (AMD EPYC, Intel Xeon).", "optB88-vdW single point on a slab in our DFT code, with a search for lower electronic states, 2 runs (94 to 99 atoms): 36 to 137 s each on 16 vCPUs (AMD EPYC, Intel Xeon).", "RPBE single point on a slab in our DFT code, with a search for lower electronic states, 2 runs (94 to 99 atoms): 30 to 33 s each on 16 vCPUs (AMD EPYC).", "rev-vdW-DF2 force constants of an adsorbate by finite differences in our DFT code (99 atoms): 807 s on 16 vCPUs (Intel Xeon)."]}